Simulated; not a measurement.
{"formula": "P2Te", "space_group": "C2/m", "property": "relaxed structure and formation energy", "method": {"name": "r²SCAN+rVV10", "program": "dft", "known_error": "On crystals of molecules or chains in our tests, it missed measured formation enthalpies by 0.07 eV per atom and volumes by 3% on average. Its competing phases and elements may have used any of our builds. Put on one zero, their energies agreed within 0.13 meV per atom in nine of ten, but about one magnetic run in fifty ended in another state."}, "notes": ["The values with spin–orbit coupling rest on a further run, with no atom moved. All the others leave it out.", "The hull is built from a list of measured and predicted phases of these elements, in the same method. Most of those were relaxed by a learned potential and then loosely by DFT, which in a few left the potential's cell as it was.", "The states at the Fermi level are averaged over about 0.1 eV.", "A label such as P1 counts that element's sites, in the structure's order.", "Our list of phases has no other structure of this formula, so none was compared."], "values": {"formation_energy_eV_per_atom": 0.095, "energy_above_hull_meV_per_atom": 95, "cohesive_energy_eV_per_atom": 3.1, "band_gap_eV": 0.0, "states_at_fermi_level_per_eV_per_atom": 0.32, "unenhanced_sommerfeld_coefficient_mJ_per_K2_per_mol_of_atoms": 0.75, "density_g_per_cm3": 4.39, "volume_Å3_per_atom": 23.9, "magnetic_order": "none", "formation_energy_with_spin_orbit_eV_per_atom": 0.094, "band_gap_with_spin_orbit_eV": 0.0, "states_at_fermi_level_with_spin_orbit_per_eV_per_atom": 0.34, "dimensions_of_bonding": 1, "is_polar": false, "nearest_neighbours_Å": {"P–P": 2.2, "P–Te": 2.53}, "neighbours": {"P1": "3 P (2 at 2.20 and 1 at 2.25 Å)", "P2": "2 P at 2.20 Å (94° apart) and 1 Te at 2.53 Å", "Te": "1 P at 2.53 Å"}, "lowest_mixture_of_other_formulas": [{"formula": "P", "share_of_atoms": 0.667}, {"formula": "Te", "share_of_atoms": 0.333}], "energy_above_that_mixture_meV_per_atom": 95}, "structure": {"cell": {"a": 11.075, "b": 3.217, "c": 9.681, "beta": 123.74}, "sites": [["P", "4i", 0.1202, 0, 0.0564], ["P", "4i", 0.3026, 0, 0.7573], ["Te", "4i", 0.474, 0, 0.6624]], "relaxed_in": "r²SCAN+rVV10", "before_relaxation": {"source": "a calculated one from the Alexandria database", "space_group": "C2/m", "cell": {"a": 11.34, "b": 3.214, "c": 9.824, "beta": 120.43}, "sites": [["P", "4i", 0.1145, 0, 0.0539], ["P", "4i", 0.3209, 0, 0.7674], ["Te", "4i", 0.4976, 0, 0.6786]]}}, "notes_on_the_results": {"notes": ["DFT reaches this structure both by itself and after a learned potential has taken the relaxation's first steps. No distortion of lower symmetry was looked for, except any that an order of spins or orbitals brings, so the crystal may be unstable against one.", "The strongest bonds, judged by their lengths, form chains, and the shortest contact between those is Te–Te at 3.50 Å.", "The formation energy is relative to black P (measured enthalpies usually start from red P or else from white P, which lies higher) and trigonal Te.", "No moments survive from a start with parallel spins. The first, coarse run had moments, which died in the relaxation."]}, "run_times": {"relaxation_and_ground_state": ["The learned potential PET-MAD, first guess at the structure, which DFT may not use (6 atoms): 21 s on 4 vCPUs (AMD EPYC).", "r²SCAN+rVV10 single point, 4 runs (6 atoms): from 7 s (225 k-points, light settings) to 12 s (81 k-points, spin-polarised) on 4 vCPUs (AMD EPYC), summing to 39 s.", "r²SCAN+rVV10 relaxation, 4 runs (6 atoms): from 9 s (108 k-points, 8 steps) to 38 s (288 k-points, spin-polarised, 13 steps) on 16 vCPUs (AMD EPYC), summing to 97 s.", "r²SCAN+rVV10 relaxation (6 atoms, 108 k-points, 7 steps): 15 s on 4 vCPUs (AMD EPYC).", "r²SCAN+rVV10 single point with band energies (6 atoms, 320 k-points, bands at 424 k-points): 10 s on 16 vCPUs (AMD EPYC).", "r²SCAN+rVV10 single point with density of states (6 atoms, 135 k-points, 1,080-point k-mesh for the density of states): 8 s on 16 vCPUs (AMD EPYC).", "r²SCAN+rVV10+SOC single point with density of states (6 atoms, 135 k-points, 1,080-point k-mesh for the density of states): 22 s on 16 vCPUs (AMD EPYC).", "Together these used 42 vCPU-minutes."]}}